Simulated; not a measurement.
{"formula": "NpZr3N6", "space_group": "R-3", "property": "refractive index and optical absorption", "method": {"name": "r²SCAN by independent particles, moved to HSE06's gap, without excitons, local fields, phonons or spin–orbit coupling", "program": "dft", "known_error": "We have no test on magnets, and in our tests on 54 other crystals with direct gaps over 1.2 eV, it missed the refractive index measured below the gap by 3% on average."}, "notes": ["In a magnet one shift for all transitions is crude, and those within an ion's own shell, which colour many such crystals, are missing. With Np, spin–orbit coupling could lower the edge by anything from almost nothing to about 1.2 eV, and no value from this spectrum is corrected for that. If p, d or f levels of Np form a band edge, spin–orbit coupling mixes them, which can brighten a weak or forbidden transition, though not one that parity forbids, and can shrink the spread between polarisations. r²SCAN misplaces the f levels of Np, so the transitions from or to them are unreliable.", "Spin–orbit coupling, which is left out, splits a partly filled f shell, and may change the gap and this spectrum markedly.", "The onsets share the error of HSE06's gap. We have no test on such magnets, and in our tests on four magnetic dioxides of actinides HSE06 missed the measured gap by 0.3 eV on average.", "The remaining notes are on the crystal's structure and ground state.", "A partly filled 5f shell has several states in r²SCAN, and a calculation can end in one that is up to 0.1 eV per atom above the lowest, with another gap and another ranking of the magnetic orders.", "The ground state's moments on neptunium are the spins alone, without the orbital moments that spin–orbit coupling brings. The real moments on neptunium, and their order, may be quite different, or they may vanish.", "r²SCAN puts the filled 5f levels of neptunium too high and the empty ones too low, so the real gap may be much wider than r²SCAN's.", "With spin–orbit coupling a gap in r²SCAN is usually too narrow, so it needn't be nearer the real one than the gap without.", "r²SCAN can choose the wrong magnetic order, or give one to a crystal that really has none."], "caution": "The crystal's structure or ground state is in some doubt; see the notes after the results.", "values": {"refractive_index_at_long_wavelengths": 2.92, "electronic_permittivity": 8.52, "refractive_index_at_589_nm": 3.18, "refractive_index_at_589_nm_by_polarisation": {"across c": 3.17, "along c": 3.2}, "birefringence_at_long_wavelengths": 0.02, "birefringence_at_589_nm": 0.035, "abbe_number": null, "onset_of_direct_absorption_at_1_per_μm_eV": 2.66, "onset_above_band_gap_eV": 0.38, "onset_of_direct_absorption_at_10_per_μm_eV": 3.03, "direct_absorption_at_589_nm_per_μm": 0, "efficiency_of_an_ideal_solar_cell_0.5_μm_thick_by_direct_absorption_percent": 9.9}, "structure": {"cell": {"a": 9.233, "c": 10.906}, "sites": [["Np", "3a", 0, 0, 0], ["Np", "3b", 0, 0, 0.5], ["Zr", "18f", 0.0372, 0.2649, 0.2126], ["N", "18f", 0.028, 0.2145, 0.4029], ["N", "18f", 0.0285, 0.1875, 0.8737]], "relaxed_in": "r²SCAN", "starting_structure": "a calculated one from the Alexandria database"}, "ground_state": {"method": "r²SCAN", "program": "dft", "energy_above_hull_meV_per_atom": 0, "magnetic_order": "ferrimagnetic", "kind_of_order_is_decided_in_this_method": false}, "notes_on_the_results": {"notes": ["Every transition is moved up by 0.80 eV, which makes the least direct gap 2.28 eV, as in HSE06. That is also its band gap.", "The transition across r²SCAN's least direct gap, at Γ, is forbidden or nearly so: its Kane energy 2|p|²/m is under 0.01 eV. The first transition at that point whose mean Kane energy is 1 eV or more lies 1.46 eV higher.", "Direct absorption that is under 1 per μm, but can still matter in a thick piece, begins at the least direct gap of 2.28 eV.", "Some polarisation reaches 1 per μm at 2.52 eV, and at 2.71 eV all of them do, a spread of 0.19 eV. By axis, it is first reached at 2.71 eV across c and 2.52 eV along c.", "Up to 9 eV, the mean ε₂, smoothed by 0.1 eV, has a peak of 10 at 5.1 eV.", "The mean index rises by 0.2821 from 656 to 486 nm, for an Abbe number of 7.7, which doesn't count, since the crystal absorbs at or near those wavelengths.", "Sunlight (AM1.5G) offers 9.2 mA/cm² above the band gap of 2.28 eV, of which a film 500 nm thick on a mirror, with no reflection at its front, absorbs 5.5. With only the radiative loss of a perfect absorber with that gap, a film's efficiency would be 9.9%.", "The remaining notes are on the crystal's structure and ground state.", "The magnetic order is undecided, since the lowest states are too close to rank with confidence."]}, "run_times": {"this_property": ["HSE06 single point, 2 runs (20 atoms, 32 k-points, spin-polarised): 2.1 to 2.3 min each on 16 vCPUs (Intel Xeon).", "PBEsol+U single point, 2 runs (20 atoms, 3×3×3 k-mesh, spin-polarised): 25 to 34 s each on 4 vCPUs (Intel Xeon).", "PBEsol+U search for the lowest filling of the orbitals (20 atoms, 3×3×3 k-mesh, spin-polarised, light settings): 83 s on 4 vCPUs (Intel Xeon).", "r²SCAN single point with independent-particle optics, 2 runs (20 atoms, 128 k-points, spin-polarised): 57 s (1 k-point for the optics, 80 empty bands) and 24 min (113 empty bands, k·p interpolation between the k-points) on 16 vCPUs (Intel Xeon).", "Together these used 7.9 vCPU-hours."]}}